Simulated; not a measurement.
{"material": "amorphous SiO₂/largely crystalline HfO₂ with an oxide layer of 75% Po and 25% Ta", "family": "dipole layers between amorphous silica and largely crystalline hafnia", "design": {"dopant": "Po", "codopant": "Ta", "share": 25}, "added_cations_1e14_per_cm2": {"Po": 5.44, "Ta": 1.81}, "method": "Learned potentials made this structure. NEP89 quenched the two films, and PET-MAD relaxed them, and then, with every mass set to 25 u, melted the middle of the stack at 5000 K, held it at 3200 K for 4.5 ps, cooled it to 1400 K in 9 ps and then to 100 K, and relaxed it. r²SCAN at 500 eV (PAW, Γ point, dipole correction) then relaxed it for up to 12 steps, towards 0.12 eV/Å. Atoms tagged 0 stayed where the potentials put them, and those tagged 2 moved as one body. The undoped stacks' and crystalline oxides' values were calculated beforehand in the DFT code, with the same PAW files. A threshold shift is the vacuum step of a blank, which is the same stack with a layer of HfO₂, less this stack's.", "check_against_measurements": "This method missed its check: for six elements, differences between mean shifts were 0.32 V off, where 0.25 was allowed and predicting no change gives 0.44. That supports a large change's direction, and not its size. The other quantities are unchecked. No measured shift was compared for Po.", "limits": "There is no silicon channel, gate metal or fixed charge, and the layer was put at the interface by hand. The potentials have no explicit long-range electrostatics. PET-MAD's energies favour large dipoles more than r²SCAN's do, so it probably exaggerates differences between layers. The slab's free faces can set its gap. The melt's height is fixed by an assumed volume for each oxide, which the added thickness mostly repeats.", "note": "This is one small glass. Its step scatters from glass to glass by 0.6 to 1.2 V, depending on the layer, so only the mean of many is a prediction. A state's shares are as the DFT code divides it among the atoms, and another division would give other shares.", "zero_of_the_shifts": "The blank only adds HfO₂ to HfO₂, which should shift nothing, yet its vacuum step lies 0.26 ± 0.05 V from that of the stack with no layer, for an unknown cause. So the zero of these shifts is unsure by about that much, and those from the blank were mostly more negative than the measured ones.", "threshold_shift_of_all_cells_V": {"mean": -0.857, "standard_error": 0.063, "cells": 126, "mean_from_the_stack_with_no_layer": -0.587}, "r2SCAN": {"vacuum_step_hafnia_less_silica_eV": -1.006, "slab_gap_eV": 3.058, "highest_filled_state_shares": {"O": 0.95, "Si": 0.0, "Hf": 0.05, "Po": 0.0, "Ta": 0.0}, "lowest_empty_state_shares": {"O": 0.47, "Si": 0.0, "Hf": 0.05, "Po": 0.43, "Ta": 0.06}, "threshold_shift_V": -0.922, "largest_force_left_eV_per_angstrom": 0.215, "dopants": {"Po": {"effective_coordination_number": 4.12, "oxygen_bond_angstrom": 2.104, "share_of_its_oxygens_on_Si": 0.32, "share_of_its_oxygens_on_Hf": 0.55}, "Ta": {"effective_coordination_number": 5.11, "oxygen_bond_angstrom": 1.934, "share_of_its_oxygens_on_Si": 0.09, "share_of_its_oxygens_on_Hf": 0.64}}, "Si_O_Si_bridges": 44, "oxygens_on_one_Si": 8, "O_O_bonds": 0}, "structure_from_the_learned_potentials": {"cell_angstrom": [10.5, 10.5, 30.0], "elements": "O O O O Si O O Si Si Si O O Si O O O O Si Si O O O O O Si Si O Si O O O O O Si Si Si O Si Si Si Si O O O O O O Si O O O O O O O O O O Si Si Si O O Si O O Si O O O Si O O O O O Hf O O Hf O O O O Hf O O O O O O O Hf O Hf O Hf O O Hf O O Hf Hf Hf Hf O Hf Hf O O Hf O O Hf O O O O O O Hf Hf O Hf O O O O O Hf Hf Hf O O Hf O Hf O O Hf O O O O O O Po Po O Po O O O O O Ta O O Ta O O Po Po O O O Po O", "tags": "1011010000011000100100010110010101111111100011011001010111101110100100012111122221221221111122111222111211122112121221212111211212122222122112221111111111111111111111111", "positions_angstrom": [[1.564, 5.929, 10.853], [8.428, 9.501, 7.567], [1.198, 2.491, 9.801], [0.288, 1.53, 16.15], [6.46, 1.243, 6.091], [6.508, 9.552, 12.185], [7.334, 5.438, 5.808], [0.918, 10.482, 6.605], [5.293, 10.36, 8.336], [8.407, 6.592, 6.266], [3.147, 2.494, 6.174], [8.78, 5.134, 12.539], [6.067, 9.05, 10.74], [2.041, 4.934, 6.144], [6.105, 4.55, 8.058], [6.341, 0.931, 7.683], [5.212, 10.197, 9.939], [0.314, 2.493, 8.418], [7.405, 8.448, 8.263], [1.917, 9.786, 10.355], [0.814, 1.424, 7.328], [8.409, 8.034, 5.436], [5.873, 8.886, 7.874], [4.778, 5.194, 10.295], [0.693, 5.272, 7.012], [4.597, 1.424, 13.041], [5.752, 2.165, 12.136], [3.574, 0.929, 6.219], [9.287, 2.164, 8.811], [5.307, 2.677, 9.683], [3.861, 0.274, 7.695], [3.771, 2.578, 13.805], [2.281, 0.068, 5.707], [0.622, 9.379, 9.436], [1.68, 5.196, 12.292], [8.333, 5.051, 10.988], [7.212, 6.174, 10.711], [0.464, 6.325, 9.732], [9.024, 1.21, 10.088], [6.477, 9.852, 13.762], [2.218, 10.268, 11.906], [7.872, 6.982, 7.758], [10.147, 10.115, 5.657], [5.003, 0.852, 5.421], [5.914, 8.525, 14.536], [0.11, 7.899, 9.868], [0.218, 3.897, 7.677], [6.512, 2.397, 10.74], [3.726, 0.328, 12.184], [9.927, 5.966, 6.241], [1.153, 6.205, 8.24], [5.15, 7.718, 10.93], [7.592, 0.254, 5.431], [6.936, 7.803, 17.017], [3.555, 4.084, 8.185], [7.438, 1.107, 10.354], [3.225, 5.139, 12.715], [7.536, 3.656, 10.73], [0.72, 2.353, 11.378], [6.264, 4.364, 6.426], [5.666, 6.208, 11.203], [9.885, 10.356, 9.862], [9.626, 5.399, 10.028], [4.898, 4.13, 9.098], [9.643, 2.026, 11.339], [6.743, 2.852, 5.976], [3.355, 4.049, 6.559], [1.02, 3.714, 12.181], [0.94, 9.397, 7.809], [4.732, 4.597, 5.871], [8.635, 9.6, 5.958], [7.404, 8.686, 9.864], [4.587, 9.557, 22.764], [1.771, 4.269, 16.157], [8.468, 7.823, 21.039], [9.304, 4.579, 17.088], [7.582, 3.31, 16.978], [7.356, 0.81, 24.523], [2.058, 9.555, 22.557], [0.816, 2.557, 24.146], [7.355, 7.813, 24.535], [1.393, 7.659, 15.591], [7.355, 4.306, 24.53], [4.912, 4.311, 24.572], [5.012, 4.304, 18.693], [4.912, 7.805, 24.575], [4.591, 2.559, 22.759], [5.73, 2.69, 17.576], [6.07, 7.569, 20.297], [6.128, 4.298, 20.301], [3.367, 4.357, 20.875], [4.735, 9.65, 19.535], [6.061, 2.558, 24.152], [9.834, 9.556, 22.766], [2.304, 6.083, 16.932], [8.156, 9.375, 19.13], [7.523, 2.439, 20.487], [4.914, 0.809, 24.575], [7.307, 6.066, 22.574], [6.059, 9.557, 24.155], [9.172, 6.616, 15.113], [8.649, 4.327, 20.902], [2.74, 9.524, 20.018], [0.81, 6.058, 24.148], [2.222, 2.761, 20.411], [7.247, 6.062, 20.504], [8.466, 0.82, 21.015], [3.473, 7.807, 23.043], [6.055, 6.058, 24.155], [5.453, 10.359, 16.863], [9.296, 2.323, 13.926], [8.72, 7.809, 23.057], [1.027, 5.602, 18.463], [7.305, 9.559, 22.57], [8.362, 6.433, 16.981], [4.59, 6.059, 22.755], [10.168, 4.311, 24.577], [0.845, 4.279, 20.655], [2.109, 7.81, 24.521], [0.466, 7.192, 20.481], [9.836, 6.061, 22.762], [2.09, 6.024, 20.294], [6.736, 9.492, 20.442], [2.98, 0.858, 20.876], [3.476, 4.308, 23.04], [8.501, 2.897, 18.786], [3.627, 2.71, 18.856], [2.062, 2.56, 22.557], [6.666, 5.14, 17.711], [2.109, 4.304, 24.515], [4.754, 0.899, 18.413], [3.478, 0.808, 23.041], [8.724, 4.309, 23.055], [10.169, 0.809, 24.575], [9.838, 2.561, 22.763], [0.814, 9.555, 24.147], [8.769, 6.287, 19.06], [8.726, 0.808, 23.052], [2.109, 0.805, 24.511], [3.913, 6.029, 15.579], [9.969, 4.38, 19.158], [2.06, 6.064, 22.562], [10.167, 7.806, 24.579], [7.311, 2.563, 22.568], [0.868, 5.957, 13.465], [2.789, 0.215, 18.158], [9.919, 7.914, 17.58], [4.608, 4.672, 14.11], [1.049, 9.282, 17.103], [1.827, 9.07, 12.93], [5.163, 8.417, 16.423], [7.984, 10.227, 14.156], [2.436, 7.998, 17.937], [7.548, 4.293, 15.146], [3.59, 5.687, 18.474], [3.143, 7.732, 20.854], [9.226, 0.904, 15.046], [5.456, 0.554, 14.106], [8.052, 1.458, 16.337], [9.691, 8.213, 19.542], [1.347, 1.111, 12.169], [0.93, 2.73, 18.691], [9.436, 4.546, 14.359], [0.228, 8.024, 13.899], [10.378, 9.746, 15.08], [5.721, 5.8, 12.774], [6.108, 1.124, 19.928], [1.924, 2.387, 16.92], [0.646, 9.536, 19.35]]}, "structure_after_r2SCAN": {"cell_angstrom": [10.5, 10.5, 30.0], "elements": "O O O O Si O O Si Si Si O O Si O O O O Si Si O O O O O Si Si O Si O O O O O Si Si Si O Si Si Si Si O O O O O O Si O O O O O O O O O O Si Si Si O O Si O O Si O O O Si O O O O O Hf O O Hf O O O O Hf O O O O O O O Hf O Hf O Hf O O Hf O O Hf Hf Hf Hf O Hf Hf O O Hf O O Hf O O O O O O Hf Hf O Hf O O O O O Hf Hf Hf O O Hf O Hf O O Hf O O O O O O Po Po O Po O O O O O Ta O O Ta O O Po Po O O O Po O", "tags": "1011010000011000100100010110010101111111100011011001010111101110100100012111122221221221111122111222111211122112121221212111211212122222122112221111111111111111111111111", "positions_angstrom": [[1.646, 5.906, 10.812], [8.428, 9.501, 7.567], [1.208, 2.48, 9.792], [0.628, 1.356, 16.105], [6.46, 1.243, 6.091], [6.559, 9.548, 12.182], [7.334, 5.438, 5.808], [0.918, 10.482, 6.605], [5.293, 10.36, 8.336], [8.407, 6.592, 6.266], [3.147, 2.494, 6.174], [8.855, 5.196, 12.483], [6.104, 9.08, 10.731], [2.041, 4.934, 6.144], [6.105, 4.55, 8.058], [6.341, 0.931, 7.683], [5.242, 10.225, 9.94], [0.314, 2.493, 8.418], [7.405, 8.448, 8.263], [1.968, 9.838, 10.315], [0.814, 1.424, 7.328], [8.409, 8.034, 5.436], [5.873, 8.886, 7.874], [4.809, 5.221, 10.275], [0.693, 5.272, 7.012], [4.642, 1.47, 13.068], [5.781, 2.299, 12.194], [3.574, 0.929, 6.219], [9.287, 2.164, 8.811], [5.311, 2.694, 9.718], [3.861, 0.274, 7.695], [3.826, 2.554, 13.932], [2.281, 0.068, 5.707], [0.652, 9.399, 9.439], [1.8, 5.158, 12.237], [8.373, 5.096, 10.947], [7.256, 6.21, 10.629], [0.514, 6.338, 9.734], [9.032, 1.218, 10.096], [6.582, 9.898, 13.75], [2.307, 10.307, 11.861], [7.872, 6.982, 7.758], [10.147, 10.115, 5.657], [5.003, 0.852, 5.421], [6.071, 8.588, 14.582], [0.186, 7.914, 9.913], [0.218, 3.897, 7.677], [6.535, 2.45, 10.767], [3.789, 0.438, 12.126], [9.927, 5.966, 6.241], [1.153, 6.205, 8.24], [5.178, 7.752, 10.873], [7.592, 0.254, 5.431], [7.316, 7.897, 16.927], [3.555, 4.084, 8.185], [7.447, 1.144, 10.401], [3.342, 5.028, 12.643], [7.564, 3.7, 10.731], [0.741, 2.343, 11.37], [6.264, 4.364, 6.426], [5.716, 6.251, 11.145], [9.904, 10.364, 9.88], [9.676, 5.417, 9.997], [4.898, 4.13, 9.098], [9.66, 2.04, 11.343], [6.743, 2.852, 5.976], [3.355, 4.049, 6.559], [1.076, 3.704, 12.157], [0.94, 9.397, 7.809], [4.732, 4.597, 5.871], [8.635, 9.6, 5.958], [7.44, 8.723, 9.857], [5.038, 9.508, 22.515], [1.971, 4.321, 16.022], [8.84, 7.784, 20.808], [9.579, 4.626, 16.899], [7.833, 3.388, 16.924], [7.807, 0.762, 24.275], [2.509, 9.507, 22.309], [1.267, 2.509, 23.897], [7.806, 7.765, 24.287], [1.704, 7.66, 15.454], [7.806, 4.258, 24.281], [5.363, 4.263, 24.324], [5.245, 4.311, 18.771], [5.363, 7.757, 24.326], [5.042, 2.511, 22.51], [6.082, 2.725, 17.689], [6.448, 7.471, 20.04], [6.485, 4.211, 20.296], [3.796, 4.298, 20.576], [5.027, 9.521, 19.253], [6.512, 2.509, 23.904], [10.285, 9.508, 22.518], [2.576, 6.134, 16.765], [8.51, 9.39, 18.956], [7.893, 2.349, 20.261], [5.365, 0.761, 24.326], [7.758, 6.018, 22.326], [6.51, 9.508, 23.907], [9.419, 6.665, 15.014], [9.058, 4.279, 20.661], [3.052, 9.389, 19.808], [1.262, 6.009, 23.9], [2.538, 2.718, 20.191], [7.637, 5.953, 20.234], [8.991, 0.856, 20.769], [3.924, 7.759, 22.795], [6.506, 6.01, 23.907], [5.835, 10.45, 16.814], [9.633, 2.352, 13.94], [9.171, 7.761, 22.808], [1.337, 5.647, 18.316], [7.756, 9.51, 22.322], [8.735, 6.536, 16.907], [5.041, 6.011, 22.507], [10.619, 4.263, 24.328], [1.241, 4.29, 20.477], [2.56, 7.762, 24.273], [0.975, 7.407, 20.309], [10.287, 6.013, 22.514], [2.451, 6.031, 20.096], [7.072, 9.361, 20.254], [3.415, 0.807, 20.543], [3.927, 4.26, 22.792], [8.887, 2.868, 18.592], [3.864, 2.711, 18.609], [2.513, 2.512, 22.309], [7.028, 5.214, 17.889], [2.56, 4.256, 24.266], [5.039, 0.913, 18.382], [3.929, 0.759, 22.792], [9.175, 4.261, 22.807], [10.62, 0.761, 24.326], [10.289, 2.513, 22.514], [1.265, 9.507, 23.899], [9.258, 6.298, 18.93], [9.177, 0.76, 22.804], [2.56, 0.757, 24.263], [4.194, 5.971, 15.474], [10.346, 4.338, 18.965], [2.511, 6.016, 22.313], [10.618, 7.757, 24.331], [7.762, 2.515, 22.32], [1.018, 5.94, 13.407], [3.091, 0.231, 17.843], [10.265, 7.959, 17.424], [4.78, 4.664, 13.999], [1.42, 9.407, 16.961], [2.001, 9.105, 12.895], [5.508, 8.51, 16.518], [8.088, 10.357, 14.078], [2.745, 8.065, 17.833], [7.695, 4.318, 15.085], [3.886, 5.724, 18.32], [3.614, 7.666, 20.646], [9.433, 0.894, 14.996], [5.515, 0.563, 14.081], [8.316, 1.537, 16.284], [10.062, 8.256, 19.359], [1.367, 1.097, 12.157], [1.244, 2.716, 18.49], [9.579, 4.583, 14.275], [0.441, 8.003, 13.863], [10.464, 9.673, 15.035], [5.798, 5.898, 12.721], [6.449, 0.964, 19.88], [2.221, 2.414, 16.696], [0.954, 9.68, 19.081]]}, "run_times": ["melt and quench of 2 cells with the learned potential PET-MAD, 64 runs (169 atoms): 2,143 to 4,948 s each on 4 vCPUs (AMD EPYC, Intel Xeon).", "r²SCAN relaxation, 128 runs (169 atoms): 543 to 2,041 s each on 16 vCPUs (AMD EPYC, Intel Xeon).", "HSE06 single point, 4 runs (169 atoms): 779 to 1,603 s each on 16 vCPUs (AMD EPYC)."]}